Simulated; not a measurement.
{"formula": "Sc3CuS", "space_group": "Cmcm", "property": "Bader charges", "method": {"name": "r²SCAN, with Bader's analysis of the density", "program": "our DFT code", "known_error": "In our tests on over 100 crystals, our DFT code's and VASP's mean charges of an element differed by 0.01 e in the median, and by about 0.3 e at most, in perchlorates, where our DFT code's match a calculation with all the electrons."}, "notes": ["A Bader charge is not an oxidation state: in a salt it's usually smaller, and in an alloy it also counts how the atoms share the space.", "Our own script averages the atoms' charges, and gives any maximum of the density on a bond between two like atoms of a non-metal or metalloid to those atoms.", "Electrons between the atoms, as in an electride, count as an atom's unless the density has a maximum there."], "caution": "The crystal's structure or ground state is in some doubt; see the notes after the results.", "values": {"mean_charges_e": {"Sc": 1.37, "Cu": -2.32, "S": -1.8}, "mean_basin_volumes_Å3": {"Sc": 13.7, "Cu": 31.3, "S": 24.9}}, "structure": {"cell": {"a": 3.556, "b": 11.637, "c": 9.402}, "sites": [["Sc", "4c", 0, 0.0771, 0.25], ["Sc", "8f", 0, 0.3546, 0.0723], ["Cu", "4c", 0, 0.7486, 0.25], ["S", "4a", 0, 0, 0]], "relaxed_in": "r²SCAN", "starting_structure": "a calculated one from the Open Quantum Materials Database"}, "ground_state": {"method": "r²SCAN", "program": "our DFT code", "energy_above_hull_meV_per_atom": 33, "magnetic_order": "antiferromagnetic", "kind_of_order_is_decided_in_this_method": false}, "notes_on_the_results": {"notes": ["The remaining notes are on the crystal's structure and ground state.", "The magnetic order is undecided, since the lowest states are too close to rank with confidence. Only some starts reach its moments, and DFT often gives such a metal moments that the real one lacks, so this one's may not be real."]}, "run_times": {"this_property": ["Our DFT code, r²SCAN single point with Bader charges (10 atoms, 450 k-points, spin-polarised): 86 s on 16 vCPUs (AMD EPYC)."]}}